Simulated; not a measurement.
{"formula": "FeNi3Rh2", "space_group": "C2/m", "property": "relaxed structure and formation energy", "method": {"name": "r²SCAN", "program": "dft", "known_error": "On magnetic metals in our tests, it missed measured formation enthalpies by 0.08 eV per atom and volumes by 2% on average. Its competing phases and elements may have used any of our builds. Put on one zero, their energies agreed within 0.13 meV per atom in nine of ten, but about one magnetic run in fifty ended in another state."}, "notes": ["A learned potential took the relaxation's first steps, and DFT finished it. No distortion of lower symmetry was looked for, except any that an order of spins or orbitals brings, so the crystal may be unstable against one.", "The hull is built from a list of measured and predicted phases of these elements, in the same method. Most of those were relaxed by a learned potential and then loosely by DFT, which in a few left the potential's cell as it was.", "In our tests the cohesive energies of 22 transition metals missed by 0.4 eV per atom on average, and a compound carries its elements' errors in proportion.", "The states at the Fermi level are averaged over about 0.1 eV.", "A label such as Ni1 counts that element's sites, in the structure's order.", "The formation energy is relative to ferromagnetic bcc Fe, ferromagnetic fcc Ni and fcc Rh.", "Our list of phases has no other structure of this formula, so none was compared.", "r²SCAN puts the magnetic metals Cr, Fe and Co too low in energy beside many of their compounds, so one that has been made can seem unstable, most of all where that element is among its competing phases. In our tests, the formation energies of CoSb, Co₂P, Zr₂Co, HfCo₂, FeGe, FeSi and Cr₃Si lay about 0.1 to 0.2 eV per atom above measured ones, but those of Pt's alloys with Cr or Fe (CrPt₃, FePt, FePt₃ and Fe₃Pt) lay about as far below.", "r²SCAN can give a metal moments that are too large, or that the real one lacks, and can choose the wrong order."], "structure": {"cell": {"a": 12.561, "b": 2.623, "c": 4.446, "beta": 95.69}, "sites": [["Fe", "2a", 0, 0, 0], ["Ni", "2d", 0, 0.5, 0.5], ["Ni", "4i", 0.1629, 0, 0.3928], ["Rh", "4i", 0.3356, 0, 0.1166]], "relaxed_in": "r²SCAN", "before_relaxation": {"source": "a calculated one from the Alexandria database", "space_group": "C2/m", "cell": {"a": 12.691, "b": 2.644, "c": 4.474, "beta": 95.67}, "sites": [["Fe", "2a", 0, 0, 0], ["Ni", "2d", 0, 0.5, 0.5], ["Ni", "4i", 0.1634, 0, 0.3927], ["Rh", "4i", 0.3363, 0, 0.1141]]}}, "values": {"formation_energy_eV_per_atom": -0.026, "energy_above_hull_meV_per_atom": 65, "cohesive_energy_eV_per_atom": 4.94, "band_gap_eV": 0.0, "states_at_fermi_level_per_eV_per_atom": 0.81, "unenhanced_sommerfeld_coefficient_mJ_per_K2_per_mol_of_atoms": 1.92, "density_g_per_cm3": 9.97, "volume_Å3_per_atom": 12.15, "magnetic_order": "ferromagnetic", "kind_of_order_is_decided_in_this_method": true, "net_moment_μB_per_formula_unit": 7.02, "dimensions_of_bonding": 3, "is_polar": false, "nearest_neighbours_Å": {"Ni–Ni": 2.52, "Fe–Rh": 2.54}, "neighbours": {"Fe": "4 Rh at 2.54 Å, 6 Ni (2 at 2.56 and 4 at 2.58 Å) and 2 Fe at 2.62 Å [cuboctahedron]", "Ni1": "6 Ni (4 at 2.52 and 2 at 2.62 Å), 2 Rh at 2.54 Å and 4 Fe at 2.58 Å [cuboctahedron]", "Ni2": "6 Ni (2 at 2.52, 2 at 2.62 and 2 at 2.65 Å), 5 Rh (2 at 2.54, 1 at 2.60 and 2 at 2.62 Å) and 1 Fe at 2.56 Å [anticuboctahedron]", "Rh": "2 Fe at 2.54 Å, 6 Ni (3 at 2.54, 1 at 2.60 and 2 at 2.62 Å) and 4 Rh (2 at 2.62 and 2 at 2.64 Å) [anticuboctahedron]"}, "lowest_mixture_of_other_formulas": [{"formula": "Fe2Ni5Rh", "space_group": "Pbam", "share_of_atoms": 0.667, "formation_energy_eV_per_atom": -0.136, "structure_is_from": "Alexandria"}, {"formula": "Rh", "share_of_atoms": 0.229}, {"formula": "Ni4Rh", "space_group": "I4/m", "share_of_atoms": 0.104, "formation_energy_eV_per_atom": -0.002, "structure_is_from": "Alexandria"}], "energy_above_that_mixture_meV_per_atom": 65}, "run_times": {"relaxation_and_ground_state": ["The learned potential PET-OMat, first guess at the structure, which DFT may not use (6 atoms): 8 s on 4 vCPUs (AMD EPYC).", "r²SCAN single point, 4 runs (6 atoms): from 11 s (675 k-points, light settings) to 23 s (675 k-points, spin-polarised, light settings) on 4 vCPUs (AMD EPYC), summing to 65 s.", "r²SCAN single point, 16 runs (spin-polarised): from 8 s (6 atoms, 750 k-points, light settings) to 3.2 min (24 atoms, 240 k-points, light settings) on 16 vCPUs (AMD EPYC), summing to 7.7 min.", "r²SCAN relaxation, 4 runs (spin-polarised): from 17 s (6 atoms, 540 k-points, 5 steps) to 46 s (24 atoms, 140 k-points, 5 steps) on 16 vCPUs (AMD EPYC), summing to 1.9 min.", "r²SCAN relaxation (12 atoms, 280 k-points, spin-polarised, 7 steps): 2.7 min on 16 vCPUs (AMD EPYC).", "r²SCAN single point with band energies, 2 runs (6 atoms, 1,200 k-points, spin-polarised): 16 s (bands at 427 k-points) and 23 s (bands at 426 k-points) on 16 vCPUs (AMD EPYC).", "Together these used 3.5 vCPU-hours."]}}